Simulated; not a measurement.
{"series": "One H atom in each repeat of the asymmetric 52.2° boundary (3 -4 0)/(2 -11 10) (Σ75) of Mo (bcc)", "what_changes": "its site, of which the three lowest are chosen and the rest sampled", "about": "These values are gathered from the members' own records, and the series may have further members that aren't given here. A pair of members is compared in the methods that have both. The methods disagree on it if two put it in opposite orders, each by more than any stated margin, and it's otherwise too close to tell if one is within that margin. Signs are counted likewise. A percentage is null where the mean size is within the margin. Agreement between methods doesn't show that they're right.", "quantities": [{"quantity": "the added specific resistance at 300 K, in fΩ m²", "methods_and_checks": ["Plane-wave DFT, of one flat boundary in a small repeat, which r²SCAN relaxed from learned potentials' proposals. Clean, it has about 0.94 fΩ m² in r²SCAN. A resistance is from the Landauer transmission, and leaves out the perfect crystals' ballistic one. We found no usable measurement of what a known amount of an impurity adds to a boundary's resistance. On elemental metals' clean boundaries this method missed its lab check, as in earlier studies, since real polycrystals resisted up to several times as much. These energies haven't been compared with measurements."], "members": [{"member": "number 1 of a learned potential's 210 sites", "r²SCAN": 0.01, "PBEsol": 0.01, "LAK": 0.01}, {"member": "number 2 of a learned potential's 210 sites", "r²SCAN": 0.011, "PBEsol": 0.01, "LAK": 0.012}, {"member": "number 3 of a learned potential's 210 sites", "r²SCAN": 0.006, "PBEsol": 0.006, "LAK": 0.005}, {"member": "number 24 of a learned potential's 210 sites", "r²SCAN": 0.024, "PBEsol": 0.024, "LAK": 0.023}, {"member": "number 66 of a learned potential's 210 sites", "r²SCAN": 0.015, "PBEsol": 0.014, "LAK": 0.016}, {"member": "number 107 of a learned potential's 210 sites", "r²SCAN": 0.013, "PBEsol": 0.011, "LAK": 0.016}, {"member": "number 148 of a learned potential's 210 sites", "r²SCAN": 0.001, "PBEsol": 0.0, "LAK": 0.0}, {"member": "number 190 of a learned potential's 210 sites", "r²SCAN": 0.003, "PBEsol": 0.002, "LAK": 0.004}], "agreement": {"margin": 0.01, "all methods": {"on_each_member's_sign": {"agree": 3, "disagree": 0, "too_close_to_tell": 5}, "on_each_pair's_order": {"agree": 8, "disagree": 0, "too_close_to_tell": 20}}, "PBEsol against r²SCAN": {"on_each_member's_sign": {"agree": 3, "disagree": 0, "too_close_to_tell": 5}, "on_each_pair's_order": {"agree": 9, "disagree": 0, "too_close_to_tell": 19}, "mean_difference": -0.00075, "mean_absolute_difference_as_percent_of_the_mean_size": 7.2, "mean_absolute_difference_in_changes_between_members_as_percent_of_their_mean_size": null}, "LAK against r²SCAN": {"on_each_member's_sign": {"agree": 4, "disagree": 0, "too_close_to_tell": 4}, "on_each_pair's_order": {"agree": 8, "disagree": 0, "too_close_to_tell": 20}, "mean_difference": 0.000375, "mean_absolute_difference_as_percent_of_the_mean_size": 10.8, "mean_absolute_difference_in_changes_between_members_as_percent_of_their_mean_size": null}}}, {"quantity": "the segregation energy from the bulk, in eV for each guest, which favours the boundary if negative", "methods_and_checks": ["Plane-wave DFT, of one flat boundary in a small repeat, which r²SCAN relaxed from learned potentials' proposals. Clean, it has about 0.94 fΩ m² in r²SCAN. A resistance is from the Landauer transmission, and leaves out the perfect crystals' ballistic one. We found no usable measurement of what a known amount of an impurity adds to a boundary's resistance. On elemental metals' clean boundaries this method missed its lab check, as in earlier studies, since real polycrystals resisted up to several times as much. These energies haven't been compared with measurements."], "members": [{"member": "number 1 of a learned potential's 210 sites", "r²SCAN": -0.93, "PBEsol": -0.92, "RPBE": -0.87}, {"member": "number 2 of a learned potential's 210 sites", "r²SCAN": -0.92, "PBEsol": -0.96, "RPBE": -0.87}, {"member": "number 3 of a learned potential's 210 sites", "r²SCAN": -0.89, "PBEsol": -0.93, "RPBE": -0.84}, {"member": "number 24 of a learned potential's 210 sites", "r²SCAN": -0.63, "PBEsol": -0.67, "RPBE": -0.61}, {"member": "number 66 of a learned potential's 210 sites", "r²SCAN": -0.42, "PBEsol": -0.46, "RPBE": -0.41}, {"member": "number 107 of a learned potential's 210 sites", "r²SCAN": -0.21, "PBEsol": -0.23, "RPBE": -0.21}, {"member": "number 148 of a learned potential's 210 sites", "r²SCAN": -0.17, "PBEsol": -0.18, "RPBE": -0.17}, {"member": "number 190 of a learned potential's 210 sites", "r²SCAN": -0.07, "PBEsol": -0.08, "RPBE": -0.07}], "agreement": {"margin": 0.1, "all methods": {"on_each_member's_sign": {"agree": 7, "disagree": 0, "too_close_to_tell": 1}, "on_each_pair's_order": {"agree": 23, "disagree": 0, "too_close_to_tell": 5}}, "PBEsol against r²SCAN": {"on_each_member's_sign": {"agree": 7, "disagree": 0, "too_close_to_tell": 1}, "on_each_pair's_order": {"agree": 23, "disagree": 0, "too_close_to_tell": 5}, "mean_difference": -0.0238, "mean_absolute_difference_as_percent_of_the_mean_size": 5.0, "mean_absolute_difference_in_changes_between_members_as_percent_of_their_mean_size": 5.1}, "RPBE against r²SCAN": {"on_each_member's_sign": {"agree": 7, "disagree": 0, "too_close_to_tell": 1}, "on_each_pair's_order": {"agree": 23, "disagree": 0, "too_close_to_tell": 5}, "mean_difference": 0.0238, "mean_absolute_difference_as_percent_of_the_mean_size": 4.5, "mean_absolute_difference_in_changes_between_members_as_percent_of_their_mean_size": 6.9}}}]}